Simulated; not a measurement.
{"formula": "Y3In3TiSe8", "space_group": "R-3m", "property": "relaxed structure and formation energy", "method": {"name": "r²SCAN+rVV10", "program": "dft"}, "notes": ["A learned potential took the relaxation's first steps, and DFT finished it. No distortion of lower symmetry was looked for, except any that an order of spins or orbitals brings, so the crystal may be unstable against one.", "The hull is built from a list of measured and predicted phases of these elements, in the same method. Most of those were relaxed by a learned potential and then loosely by DFT, which in a few left the potential's cell as it was.", "In our tests the cohesive energies of 22 transition metals missed by 0.4 eV per atom on average, and a compound carries its elements' errors in proportion.", "A label such as Se1 counts that element's sites, in the structure's order.", "Our list of phases has no other structure of this formula, so none was compared."], "caution": "Some of these results are doubtful; see the notes after them.", "values": {"formation_energy_eV_per_atom": -1.429, "energy_above_hull_meV_per_atom": 70, "cohesive_energy_eV_per_atom": 4.6, "band_gap_eV": 0.0, "states_at_fermi_level_per_eV_per_atom": 0.07, "unenhanced_sommerfeld_coefficient_mJ_per_K2_per_mol_of_atoms": 0.17, "density_g_per_cm3": 5.11, "volume_Å3_per_atom": 27.94, "magnetic_order": "none", "dimensions_of_bonding": 3, "is_polar": false, "nearest_neighbours_Å": {"Ti–Se": 2.63, "Y–Se": 2.83, "In–Se": 3.16}, "neighbours": {"Y": "6 Se (2 at 2.83 and 4 at 2.86 Å) [YSe₆ octahedron, angles 82 to 98°]", "In": "6 Se at 3.16 Å [InSe₆ octahedron, angles 71 to 109°]", "Ti": "6 Se at 2.63 Å [TiSe₆ octahedron]", "Se1": "3 Y at 2.83 Å and 3 In at 3.16 Å", "Se2": "1 Ti at 2.63 Å, 2 Y at 2.86 Å and 2 In at 3.16 Å"}, "shortest_distances_of_other_pairs_Å": {"Y–Y": 4.0, "Y–Ti": 4.0, "In–In": 4.0}, "lowest_mixture_of_other_formulas": [{"formula": "Y2Se3", "space_group": "Fddd", "share_of_atoms": 0.5, "formation_energy_eV_per_atom": -2.192, "structure_is_from": "the Materials Project"}, {"formula": "InSe", "space_group": "R3m", "share_of_atoms": 0.267, "formation_energy_eV_per_atom": -0.654, "structure_is_from": "the Materials Project"}, {"formula": "Ti2Se3", "space_group": "P-31c", "share_of_atoms": 0.167, "formation_energy_eV_per_atom": -1.372, "structure_is_from": "the Materials Project"}, {"formula": "In", "share_of_atoms": 0.067}], "energy_above_that_mixture_meV_per_atom": 70}, "structure": {"cell": {"a": 8, "c": 22.684}, "sites": [["Y", "9d", 0.5, 0, 0.5], ["In", "9e", 0.5, 0, 0], ["Ti", "3b", 0, 0, 0.5], ["Se", "6c", 0, 0, 0.2384], ["Se", "18h", 0.1536, 0.8464, 0.5679]], "relaxed_in": "r²SCAN+rVV10", "before_relaxation": {"source": "a calculated one from the Alexandria database", "space_group": "R-3m", "cell": {"a": 8.07, "c": 23.057}, "sites": [["Y", "9d", 0.5, 0, 0.5], ["In", "9e", 0.5, 0, 0], ["Ti", "3b", 0, 0, 0.5], ["Se", "6c", 0, 0, 0.2379], ["Se", "18h", 0.1531, 0.8469, 0.5671]]}}, "notes_on_the_results": {"notes": ["The states at the Fermi level are averaged over about 0.1 eV. Its bands overlap so little that this average may be what gives it most of them, so they and the Sommerfeld coefficient are only rough.", "Through its 6 Se, Y shares edges with 4 Y, 4 In and 2 Ti, and corners with 6 In. Through its 6 Se, In shares edges with 4 Y, 4 In and 2 Ti, and corners with 6 Y. Through its 6 Se, Ti shares edges with 6 Y and 6 In.", "The formation energy is relative to hcp Y (ferromagnetic in r²SCAN+rVV10, unlike the real metal; the moments lower that metal by about 40 meV per Y atom), fcc In, ω-Ti (lower in r²SCAN+rVV10 than its usual form) and trigonal Se.", "No lower state came from starting with parallel or opposed spins.", "It has no gap, as the valence and conduction bands overlap, by at least 0.05 eV.", "Its bands, in r²SCAN+rVV10, touch or overlap only slightly, and that functional can close a real gap."], "on_the_method": {"known_error": "On compounds with a large volume per atom in our tests, it missed measured formation enthalpies by 0.06 eV per atom and volumes by 1.7% on average. Its competing phases and elements may have used any of our builds. Put on one zero, their energies agreed within 0.13 meV per atom in nine of ten, but about one magnetic run in fifty ended in another state."}}, "run_times": {"relaxation_and_ground_state": ["The learned potential PET-MAD, first guess at the structure, which DFT may not use (15 atoms): 14 s on 4 vCPUs (AMD EPYC).", "r²SCAN+rVV10 single point, 6 runs (15 atoms): from 12 s (50 k-points, light settings) to 23 s (50 k-points, spin-polarised, light settings) on 4 vCPUs (AMD EPYC), summing to 1.8 min.", "r²SCAN+rVV10 single point, 3 runs (30 atoms, spin-polarised, light settings): from 19 s (25 k-points) to 27 s (32 k-points) on 16 vCPUs (AMD EPYC), summing to 72 s.", "r²SCAN+rVV10 relaxation, 2 runs (15 atoms): 10 s (100 k-points, 2 steps) and 14 s (4×4×4 k-mesh, 6 steps) on 16 vCPUs (AMD EPYC).", "r²SCAN+rVV10 single point with band energies, 4 runs (15 atoms, 4×4×4 k-mesh): from 10 s (bands at 18 k-points) to 27 s (bands at 250 k-points) on 16 vCPUs (AMD EPYC), summing to 62 s.", "Together these used 50 vCPU-minutes."]}}